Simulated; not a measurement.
{"formula": "CsCaCl3", "space_group": "Pm-3m", "property": "the band gap in LAK, TASK, mTASK or HLE17, semilocal stand-ins for a hybrid", "method": {"name": "a meta-GGA made for gaps, starting from the crystal as relaxed in r²SCAN+rVV10", "program": "VASP 6.6.1", "settings": {"functional": "HLE17"}, "run_in": "HLE17", "in_general": "Each meta-GGA is self-consistent on the ground state's structure and magnetic order, without spin–orbit coupling. Against measured gaps, our mean signed errors for s–p semiconductors and for insulators over 4.5 eV were: TASK +0.1 and −0.5 eV, mTASK +0.4 and +0.5, LAK −0.2 and −2.4, HLE17 −0.3 and −1.7, and r²SCAN −0.6 and −2.5. All were low for oxides with empty d shells, and TASK averaged −0.7 in oxides and fluorides. VASP gives the levels, and our own scripts find the band edges. Any check in GPAW calls Libxc through a wrapper of our own for LAK and HLE17, and makes some of its PAW files afresh.", "caveats": ["HLE17's authors scaled its exchange and correlation empirically, partly to match semiconductors' measured band gaps, and this crystal may have been among those used."]}, "structure": {"cell": {"a": 5.367}, "sites": [["Cs", "1a", 0, 0, 0], ["Ca", "1b", 0.5, 0.5, 0.5], ["Cl", "3c", 0, 0.5, 0.5]], "relaxed_in": "r²SCAN+rVV10", "starting_structure": "the ideal cubic perovskite, at the Materials Project's calculated volume"}, "values": {"band_gap_in_HLE17_in_eV": 6.34, "excess_of_the_least_direct_gap_over_the_band_gap_in_HLE17_in_eV": 0.23}, "notes_on_the_results": {"notes": ["Band gap in HLE17, by VASP, on the structure that r²SCAN+rVV10 gave: 6.34 eV, indirect, from R to Γ. The least direct gap is 6.57 eV, at Γ.", "Band gap in r²SCAN+rVV10 itself, by our DFT code in the ground state: 6.11 eV, indirect, from R to Γ."]}, "run_times": {"this_calculation": ["VASP, HLE17 ground state and band-edge search (5 atoms, 54 k-points): 84 s on 16 vCPUs (AMD EPYC)."]}}